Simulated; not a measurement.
{"material": "amorphous Si₅₁C₂₅H₁₉O₅ at 1.943 g/cm³", "family": "covalent amorphous films", "design": {"base": "Si", "second": "O", "second_percent": 5, "third": "H", "third_percent": 19, "fourth": "C", "fourth_percent": 25, "packing": 82}, "nominal_atomic_percent": {"C": 25.0, "H": 19.0, "O": 5.0, "Si": 51.0}, "method": "One cell of this glass, which learned potentials quenched from the melt and DFT then relaxed. One cell's values scatter about the glass's. Springs hindered gas molecules from forming while it was hot, and O from bonding to C or H. The density is an input. So fast a quench leaves far more dangling bonds than a real film has, and the composition may really crystallise or unmix. VASP then calculated the cells in r²SCAN+rVV10 at one k-point, without spin. A cell counts as relaxed if no force is over 0.15 eV/Å. A learned potential proposes how the ions follow a strain or a field, and directions in which it slides are pinned. That can leave one cell's modulus a fifth too high. The moduli are Voigt's averages, an upper bound. Neighbours are counted within 0.4 Å of the sum of their covalent radii but not across four-membered rings, and their means are over the atoms other than hydrogen. The mean bond length averages each kind of bond's median, and leaves out bonds to hydrogen. The formation energy is from the elements' crystals and molecules, whose runs had their own cutoff and k-meshes, with no correction. The electrons' responses are plain r²SCAN's. The spectrum is of independent electrons on a finer mesh, with the empty bands raised by HSE06's shift. The index is at 633 nm, from ε∞ in a finite field, with that spectrum's dispersion. A defect's absorption can pull a cell's index below √ε∞.", "check_against_measurements": {"summary": "Against measurements on deposited films, at their measured densities, this method's mean error, and its root-mean-square error in a change, were: Young's modulus 15% high and 31% (9 cases, and 4 with no value); index 31% high and 76% (10 cases, and 7 with no value); dielectric constant κ 4% low and 23% (13 cases, and 1 with no value). Over amorphous materials of all sorts, they were 1% high and 2% for 50 bond lengths, and 1% high and 13% for 53 coordination numbers. The index did no better than predicting no change. No formation energy or thermal conductivity was compared.", "properties": {"Young's modulus": {"bar": "missed, with an error in a change of 31%, against a bar of 22% and 143% for predicting no change", "least_change_taken_as_resolved": "37%"}, "dielectric constant κ": {"bar": "missed, with an error in a change of 23%, against a bar of 15% and 40% for predicting no change", "least_change_taken_as_resolved": "27%"}, "mean bond length": {"bar": "missed, with an error in a change of 2.7% among films, against a bar of 2% and 22% for predicting no change", "least_change_taken_as_resolved": "4%"}, "mean coordination number": {"bar": "missed, with an error in a change of 13% (15% among films), against a bar of 10% and 69% for predicting no change", "least_change_taken_as_resolved": "17%"}}, "failed": {"refractive index": "an error in a change of 76%, against a bar of 3.5% and 18% for predicting no change"}}, "atoms_in_the_cell": {"C": 29, "H": 22, "O": 5, "Si": 59}, "density_g_per_cm3": 1.943, "youngs_modulus_gpa": 67.091, "mean_coordination": 3.785, "mean_bond_length_angstrom": 2.014, "formation_energy_ev_per_atom": 0.058, "pressure_gpa": -1.893, "static_dielectric_constant": 10.873, "refractive_index": 2.602, "bulk_modulus_gpa": 34.099, "shear_modulus_gpa": 28.62, "electronic_dielectric_constant": 7.37, "hse06_gap_between_levels_at_gamma_ev": 0.697, "failures": [], "structure_from_the_learned_potential": {"cubic_cell_side_angstrom": 12.167, "positions_angstrom": {"C": [[2.112, 2.162, 4.176], [5.178, 2.493, 3.573], [11.782, 11.021, 9.102], [5.21, 10.472, 1.213], [1.087, 0.981, 6.733], [6.395, 1.388, 0.951], [2.418, 12.159, 9.16], [2.407, 2.488, 11.76], [10.947, 4.145, 8.172], [0.324, 1.653, 1.759], [11.112, 1.624, 4.485], [3.559, 3.342, 6.37], [12.116, 1.721, 9.801], [10.343, 1.185, 7.349], [0.201, 3.599, 6.015], [11.596, 10.492, 6.174], [1.305, 5.977, 7.036], [5.168, 11.043, 8.822], [9.431, 1.142, 2.107], [4.329, 0.24, 11.388], [4.549, 1.969, 9.003], [1.858, 3.219, 8.73], [3.19, 0.545, 1.936], [1.185, 11.774, 11.778], [3.678, 0.114, 6.446], [0.963, 11.61, 4.013], [3.418, 7.907, 8.604], [6.999, 11.923, 3.147], [3.041, 9.709, 11.386]], "H": [[0.012, 6.792, 4.644], [6.8, 10.998, 11.096], [5.784, 6.592, 8.155], [10.161, 6.746, 8.692], [7.691, 5.326, 0.567], [7.801, 7.008, 4.207], [5.278, 5.509, 0.246], [11.369, 9.344, 3.569], [10.839, 0.526, 11.781], [9.434, 2.397, 9.715], [6.243, 6.644, 2.392], [2.136, 10.167, 2.024], [10.172, 4.666, 0.251], [0.432, 4.27, 10.943], [10.224, 5.316, 10.602], [11.223, 11.404, 1.402], [8.483, 5.06, 8.964], [5.227, 4.907, 4.763], [10.237, 5.803, 2.389], [3.16, 5.008, 0.8], [5.556, 7.958, 4.293], [6.328, 3.139, 5.98]], "O": [[3.933, 6.105, 6.467], [7.284, 8.961, 2.694], [4.117, 4.889, 8.813], [7.985, 10.995, 1.013], [3.733, 10.76, 4.051]], "Si": [[6.729, 10.42, 5.93], [10.62, 2.357, 8.821], [1.779, 1.029, 0.704], [2.864, 10.34, 6.7], [7.951, 12.026, 4.837], [4.025, 0.272, 8.262], [11.477, 10.664, 4.244], [10.984, 0.695, 1.243], [9.666, 2.939, 4.826], [6.8, 10.369, 2.055], [6.431, 2.898, 2.166], [4.802, 0.078, 0.967], [9.926, 5.356, 9.159], [5.898, 0.842, 4.079], [3.413, 2.209, 2.83], [1.052, 11.433, 5.933], [7.088, 8.636, 7.344], [5.107, 3.501, 5.209], [4.475, 9.102, 0.349], [4.343, 6.338, 8.073], [10.986, 9.286, 9.299], [11.88, 6.618, 6.098], [2.678, 5.077, 5.978], [8.811, 10.07, 8.401], [11.728, 1.823, 6.191], [0.573, 1.225, 3.584], [2.552, 11.254, 3.028], [6.408, 4.589, 0.518], [6.278, 2.554, 11.584], [7.82, 0.366, 1.628], [10.651, 11.464, 7.584], [4.115, 2.005, 10.905], [4.739, 11.471, 5.206], [2.667, 1.665, 5.907], [1.238, 3.827, 4.416], [1.891, 7.747, 7.426], [6.46, 1.685, 9.327], [2.842, 11.515, 10.848], [1.148, 3.06, 10.471], [0.656, 4.296, 7.71], [6.697, 7.606, 3.422], [10.747, 4.529, 6.254], [8.628, 1.568, 6.542], [6.875, 11.417, 8.042], [3.651, 3.402, 8.244], [1.334, 1.38, 8.535], [2.294, 8.742, 9.936], [10.39, 4.49, 1.704], [1.492, 10.595, 8.655], [9.997, 0.297, 3.801], [0.17, 8.078, 10.992], [1.287, 9.896, 12.101], [12.012, 0.059, 10.539], [11.811, 8.778, 7.094], [2.535, 3.689, 1.083], [4.676, 9.37, 8.026], [0.378, 3.596, 2.094], [8.87, 2.917, 2.618], [5.775, 11.783, 10.402]]}}, "structure_relaxed_by_dft": {"cubic_cell_side_angstrom": 12.167, "positions_angstrom": {"C": [[2.121, 2.202, 4.172], [5.172, 2.517, 3.58], [11.811, 10.998, 9.086], [5.216, 10.502, 1.345], [1.158, 0.959, 6.703], [6.417, 1.403, 0.966], [2.442, 12.128, 9.137], [2.422, 2.486, 11.75], [10.949, 4.144, 8.183], [0.347, 1.666, 1.762], [11.135, 1.608, 4.496], [3.535, 3.439, 6.372], [12.137, 1.715, 9.773], [10.347, 1.172, 7.338], [0.22, 3.589, 6.027], [11.63, 10.48, 6.198], [1.275, 5.996, 7.035], [5.132, 11.019, 8.782], [9.468, 1.15, 2.169], [4.364, 0.251, 11.384], [4.555, 1.992, 9.008], [1.868, 3.216, 8.722], [3.205, 0.541, 1.941], [1.189, 11.781, 11.785], [3.892, 0.432, 6.405], [0.985, 11.609, 4.016], [3.387, 7.872, 8.707], [7.053, 12.082, 3.283], [3.065, 9.724, 11.445]], "H": [[0.003, 6.803, 4.636], [6.794, 10.961, 11.072], [5.783, 6.577, 8.204], [10.109, 6.72, 8.646], [7.749, 5.336, 0.56], [7.681, 6.969, 4.309], [5.351, 5.542, 0.23], [11.385, 9.347, 3.556], [10.784, 0.726, 11.821], [9.467, 2.394, 9.74], [6.373, 6.757, 2.292], [2.195, 10.125, 2.046], [10.241, 4.048, 0.037], [0.433, 4.266, 10.945], [10.236, 5.363, 10.621], [11.221, 11.445, 1.392], [8.481, 4.992, 9.009], [4.928, 4.985, 4.544], [10.166, 5.805, 1.734], [3.163, 5.022, 0.77], [5.394, 7.802, 4.242], [6.328, 3.546, 5.885]], "O": [[3.921, 6.168, 6.506], [7.242, 9.066, 2.958], [4.099, 4.901, 8.839], [7.981, 11.002, 1.187], [3.674, 10.66, 4.093]], "Si": [[6.659, 10.374, 5.899], [10.632, 2.35, 8.81], [1.795, 1.032, 0.709], [2.63, 9.749, 6.604], [8.01, 11.943, 4.94], [4.036, 0.301, 8.209], [11.518, 10.643, 4.271], [10.99, 0.737, 1.207], [9.708, 2.946, 4.82], [6.774, 10.428, 2.216], [6.463, 2.923, 2.183], [4.823, 0.077, 0.969], [9.918, 5.344, 9.178], [5.657, 0.777, 3.97], [3.398, 2.227, 2.814], [1.169, 11.385, 5.93], [7.068, 8.617, 7.306], [5.032, 3.628, 5.156], [4.461, 9.096, 0.52], [4.334, 6.359, 8.128], [10.945, 9.304, 9.409], [11.85, 6.61, 6.086], [2.678, 5.147, 6.001], [8.792, 10.061, 8.44], [11.776, 1.796, 6.189], [0.601, 1.229, 3.588], [2.559, 11.224, 3.021], [6.458, 4.604, 0.528], [6.318, 2.561, 11.583], [7.843, 0.418, 1.695], [10.666, 11.443, 7.573], [4.134, 2.022, 10.904], [4.61, 11.442, 5.248], [2.727, 1.754, 5.89], [1.254, 3.867, 4.435], [1.774, 7.764, 7.556], [6.468, 1.681, 9.297], [2.88, 11.512, 10.851], [1.161, 3.063, 10.46], [0.661, 4.298, 7.718], [6.644, 7.614, 3.468], [10.757, 4.51, 6.265], [8.627, 1.581, 6.488], [6.858, 11.374, 8.028], [3.663, 3.424, 8.242], [1.377, 1.368, 8.502], [2.334, 8.746, 10.022], [10.397, 4.36, 1.483], [1.536, 10.533, 8.651], [10.019, 0.267, 3.839], [0.201, 8.082, 11.036], [1.284, 9.899, 12.041], [12.121, 0.053, 10.466], [11.704, 8.738, 7.178], [2.54, 3.709, 1.06], [4.628, 9.362, 7.978], [0.391, 3.616, 2.095], [8.901, 2.94, 2.639], [5.775, 11.755, 10.356]]}}, "run_times": ["melt and quenches on learned NEPs in LAMMPS, and an anneal on PET-MAD-S 1.6, 6 runs (115 to 117 atoms): 4,020 to 9,848 s each on 4 vCPUs (AMD EPYC, Intel Xeon).", "r²SCAN+rVV10 relaxation in VASP, 6 runs (115 to 117 atoms): 718 to 2,628 s each on 16 vCPUs (AMD EPYC).", "r²SCAN response to a field in VASP, 3 runs (115 to 116 atoms): 2,750 to 3,285 s each on 16 vCPUs (AMD EPYC).", "r²SCAN response to a field in VASP (again, by damped steps, as the Born charges had missed their sum rule), 2 runs (115 to 116 atoms): 4,584 to 5,386 s each on 16 vCPUs (AMD EPYC, Intel Xeon).", "r²SCAN+rVV10 force constants in VASP, 2 runs (115 to 116 atoms): 695 to 1,453 s each on 16 vCPUs (AMD EPYC).", "r²SCAN+rVV10 elastic constants in VASP, 6 runs (115 to 117 atoms): 1,478 to 4,013 s each on 16 vCPUs (AMD EPYC).", "HSE06 levels in VASP, 4 runs (115 to 116 atoms): 114 to 216 s each on 16 vCPUs (AMD EPYC).", "r²SCAN optical spectrum in VASP, 4 runs (115 to 116 atoms): 458 to 956 s each on 16 vCPUs (AMD EPYC).", "r²SCAN response to a field in VASP (again, by damped steps, as the Born charges had missed their sum rule), with no result: 7,881 s on 16 vCPUs (AMD EPYC).", "r²SCAN response to a field in VASP, with no result: 160 s on 16 vCPUs (AMD EPYC)."]}